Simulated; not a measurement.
{"formula": "RbLiBeF4", "space_group": "P6_3", "property": "refractive index and optical absorption", "method": {"name": "r²SCAN by independent particles, moved to HSE06's gap, without excitons, local fields, phonons or spin–orbit coupling", "program": "dft", "known_error": "In our tests on 54 crystals with direct gaps over 1.2 eV, it missed the refractive index measured below the gap by 3% on average, while Abbe numbers were about a quarter too high, and absorption near the edge was often only half the measured."}, "notes": ["The onsets rest on HSE06's gap, which is too narrow in such halides, and leave out excitons, which lower a real edge and so take back part of that error. In our tests on five, that gap lay from 1.5 eV under the measured edge of absorption to 0.3 above it.", "Coordinates of k are in the reciprocal axes of the conventional cell.", "The remaining notes are on the crystal's structure and ground state.", "The gap of a halide in r²SCAN is typically 25 to 35% too narrow, by our tests."], "values": {"refractive_index_at_long_wavelengths": 1.35, "electronic_permittivity": 1.83, "refractive_index_at_589_nm": 1.36, "birefringence_at_long_wavelengths": 0.0, "birefringence_at_589_nm": 0.0, "abbe_number": 120, "onset_of_direct_absorption_at_1_per_μm_eV": 9.63, "onset_above_band_gap_eV": 0.44, "onset_of_direct_absorption_at_10_per_μm_eV": 10.29, "direct_absorption_at_589_nm_per_μm": 0, "efficiency_of_an_ideal_solar_cell_0.5_μm_thick_by_direct_absorption_percent": 0.0}, "structure": {"cell": {"a": 5.143, "c": 8.765}, "sites": [["Rb", "2a", 0, 0, 0], ["Li", "2b", "1/3", "2/3", 0.1921], ["Be", "2b", "1/3", "2/3", 0.8037], ["F", "2b", "1/3", "2/3", 0.9816], ["F", "6c", 0.0366, 0.6436, 0.7482]], "relaxed_in": "r²SCAN", "starting_structure": "a calculated one, made by putting other elements into a structure from the Materials Project or the Crystallography Open Database and relaxing it with the learned potential PET-OMat"}, "ground_state": {"method": "r²SCAN", "program": "dft", "energy_above_hull_meV_per_atom": 0, "magnetic_order": "none"}, "notes_on_the_results": {"notes": ["Every transition is moved up by 1.39 eV, which makes the least direct gap 9.24 eV, as in HSE06. The band gap in HSE06 is 9.20 eV, and without phonons nothing is absorbed between the two.", "The transition across r²SCAN's least direct gap, at a point near k = (0, 0, 0.04), is weak: its Kane energy 2|p|²/m is 0.02 eV, as a mean over polarisations (0.03 across c and 0.00 along c). That is summed over the 2 transitions within about 0.03 eV of the lowest. The first transition at that point whose mean Kane energy is 1 eV or more lies 0.40 eV higher.", "Direct absorption that is under 1 per μm, but can still matter in a thick piece, begins at the least direct gap of 9.24 eV.", "The polarisations' onsets lie close together: their spread, from where one reaches 1 per μm to where all do, is 0.06 eV.", "Up to 16 eV, the mean ε₂, smoothed by 0.1 eV, has peaks of 0.56 at 11.4 eV, 1.7 at 13.3 eV and 1.1 at 14.9 eV."]}, "run_times": {"this_property": ["HSE06 single point with band energies (14 atoms, 48 k-points, bands at 6 k-points): 20 s on 16 vCPUs (Intel Xeon).", "r²SCAN single point with independent-particle optics (14 atoms, 144 k-points, 95 bands, k·p interpolation between the k-points): 49 s on 4 vCPUs (AMD EPYC).", "r²SCAN single point with independent-particle optics (14 atoms, 144 k-points, 1 k-point for the optics, 35 empty bands): 17 s on 4 vCPUs (AMD EPYC).", "Together these used 9.7 vCPU-minutes."]}}